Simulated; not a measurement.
{"formula": "SiP", "space_group": "Cmc2_1", "property": "phonon spectrum", "method": {"name": "harmonic phonons by finite displacements in r²SCAN+rVV10", "program": "The DFT code for the forces and phonopy 4.13 for the interpolation, with our own scripts for the force constants and sums", "known_error": "In our tests of r²SCAN on insulators without moments, the highest optical frequency at Γ, without any longitudinal shift, was typically 1.3% from the measured one (91 crystals) and the entropy at 298 K 1.2% (62), with nine in ten within about 6 and 4%, but one soft polar mode was 30% too low."}, "notes": ["The force constants are from frozen waves at 6 distinct wavevectors, on a superlattice that is at least 7 Å across. One 10.5 Å across wasn't run, since it might have passed our limits on one calculation's memory, time or number of runs.", "The LO–TO splitting is from Born charges and ε∞ found by perturbation theory with r²SCAN.", "The sums over the modes are given whether or not the crystal survives to each temperature, and leave out anharmonicity and thermal expansion.", "An instability between the calculated wavevectors could be missed, as could a weak one to a uniform strain.", "The Debye temperature is that of a Debye spectrum with the same mean frequency, and can lie far from the usual one, which rests on the sound waves.", "The dispersion's lines are in the reciprocal axes of the conventional cell, and run from Γ up to the wave that doubles the primitive cell. A point with * is interpolated, which is least sure for the lowest branches, and can make a real mode imaginary. At ζ = 0 the longitudinal modes have their shift for that direction. On a superlattice under 10 Å across, a low mode with * can be off by half or more, as one was in our test of HfVGe.", "Wavevectors q are in the reciprocal axes of the conventional cell. After ≡ comes the shortest equivalent one.", "The remaining notes are on the crystal's structure and ground state.", "The gap in r²SCAN+rVV10 is typically 20 to 30% too narrow, by our tests."], "caution": "Some of these results are doubtful; see the notes after them.", "structure": {"cell": {"a": 3.518, "b": 20.508, "c": 13.829}, "sites": [["Si", "4a", 0, 0.0599, 0], ["Si", "4a", 0, 0.1707, 0.0416], ["Si", "4a", 0, 0.202, 0.6129], ["Si", "4a", 0, 0.205, 0.4438], ["Si", "4a", 0, 0.4326, 0.9288], ["Si", "4a", 0, 0.4356, 0.0981], ["P", "4a", 0, 0.0004, 0.6401], ["P", "4a", 0, 0.1138, 0.3521], ["P", "4a", 0, 0.2311, 0.9018], ["P", "4a", 0, 0.3106, 0.6423], ["P", "4a", 0, 0.3444, 0.1897], ["P", "4a", 0, 0.4589, 0.3993]], "relaxed_in": "r²SCAN+rVV10", "starting_structure": "a measured one from the Crystallography Open Database"}, "values": {"has_imaginary_modes": false, "highest_frequency_cm-1": 553, "optical_frequencies_at_gamma_cm-1": [30, 41, 53, 100, 107, 114, 114, 116, 122, 135, 143, 143, 144, 147, 148, 165, 170, 170, 172, 176, 176, 187, 190, 219, 232, 239, 245, 255, 262, 291, 297, 307, 308, 361, 362, 393, 395, 400, 401, 440, 440, 442, 443, 449, 450, 458, 458, 458, 458, 466, 467, 468, 470, 470, 471, 484, 484, 493, 493, 500, 502, 503, 504, 517, 517, 539, 543, 553, 553], "frequencies_at_zone_boundary_cm-1": {"q = (0, 0, 1/2)": [21, 21, 29, 29, 37, 37, 104, 104, 114, 114, 119, 119, 139, 139, 144, 144, 148, 148, 169, 169, 170, 170, 176, 176, 188, 188, 226, 226, 242, 242, 259, 259, 294, 294, 308, 308, 362, 362, 394, 394, 401, 401, 440, 440, 443, 443, 449, 449, 458, 458, 458, 458, 466, 466, 469, 469, 470, 470, 484, 484, 493, 493, 502, 502, 503, 503, 517, 517, 541, 541, 553, 553], "q = (1, 0, 0) ≡ (0, 1, 0)": [29, 35, 55, 59, 65, 66, 89, 93, 99, 103, 115, 118, 142, 144, 144, 145, 156, 159, 159, 160, 165, 166, 177, 177, 185, 186, 228, 229, 230, 231, 262, 263, 287, 287, 322, 323, 364, 364, 391, 392, 397, 397, 440, 440, 444, 444, 449, 450, 455, 455, 466, 466, 469, 470, 472, 473, 474, 474, 488, 490, 494, 494, 495, 495, 503, 503, 523, 523, 544, 545, 548, 548], "q = (1, 0, 1/2) ≡ (0, 1, 1/2)": [31, 31, 60, 60, 60, 60, 91, 91, 103, 103, 117, 117, 143, 143, 145, 145, 158, 158, 159, 159, 166, 166, 177, 177, 185, 185, 228, 228, 231, 231, 263, 263, 287, 287, 322, 322, 364, 364, 392, 392, 397, 397, 440, 440, 444, 444, 450, 450, 455, 455, 466, 466, 470, 470, 473, 473, 474, 474, 489, 489, 494, 494, 495, 495, 503, 503, 523, 523, 545, 545, 548, 548], "q = (1/2, 1/2, 0)": [127, 128, 132, 133, 141, 144, 144, 149, 155, 157, 165, 167, 167, 169, 180, 182, 196, 196, 204, 206, 210, 211, 230, 230, 231, 231, 242, 244, 247, 248, 305, 307, 310, 313, 336, 338, 362, 363, 397, 398, 399, 400, 426, 426, 430, 430, 435, 435, 438, 439, 442, 442, 443, 443, 460, 460, 463, 464, 466, 467, 476, 476, 479, 479, 486, 486, 504, 505, 538, 539, 540, 540], "q = (1/2, 1/2, 1/2)": [127, 127, 133, 133, 143, 143, 146, 146, 156, 156, 166, 166, 168, 168, 181, 181, 196, 196, 205, 205, 210, 210, 230, 230, 231, 231, 245, 245, 246, 246, 306, 306, 312, 312, 337, 337, 362, 362, 397, 397, 400, 400, 426, 426, 430, 430, 435, 435, 439, 439, 442, 442, 443, 443, 460, 460, 463, 463, 467, 467, 476, 476, 479, 479, 486, 486, 505, 505, 538, 538, 540, 540]}, "dispersion_cm-1": {"(ζ, 0, 0)": {"ζ = 0": [0, 0, 0, 30, 41, 53, 100, 107, 114, 114, 116, 122, 135, 143, 143, 144, 147, 148, 165, 169, 170, 172, 176, 176, 187, 190, 219, 232, 239, 245, 255, 262, 291, 297, 307, 308, 361, 362, 393, 395, 400, 401, 440, 441, 442, 443, 449, 450, 458, 458, 458, 458, 466, 467, 468, 470, 471, 484, 484, 493, 493, 496, 500, 502, 503, 504, 517, 517, 539, 543, 553, 553], "ζ = 1/2*": [128, 128, 137, 139, 140, 142, 144, 146, 153, 153, 158, 158, 175, 176, 179, 181, 200, 200, 202, 204, 210, 211, 226, 227, 233, 234, 243, 244, 247, 248, 305, 307, 311, 314, 336, 338, 362, 363, 398, 398, 399, 400, 426, 427, 430, 430, 433, 433, 439, 440, 442, 442, 443, 443, 461, 461, 463, 463, 467, 467, 476, 476, 479, 479, 485, 485, 504, 505, 538, 538, 540, 540], "ζ = 1": [29, 35, 55, 59, 65, 66, 89, 93, 99, 103, 115, 118, 142, 144, 144, 145, 156, 159, 159, 160, 165, 166, 177, 177, 185, 186, 228, 229, 230, 231, 262, 263, 287, 287, 322, 323, 364, 364, 391, 392, 397, 397, 440, 440, 444, 444, 449, 450, 455, 455, 466, 466, 469, 470, 472, 473, 474, 474, 488, 490, 494, 494, 495, 495, 503, 503, 523, 523, 544, 545, 548, 548]}, "(0, ζ, 0)": {"ζ = 0": [0, 0, 0, 30, 41, 53, 100, 107, 114, 114, 116, 122, 135, 143, 143, 144, 147, 148, 165, 169, 170, 172, 176, 176, 187, 190, 219, 232, 241, 245, 255, 262, 291, 297, 307, 308, 362, 366, 393, 395, 400, 403, 440, 441, 442, 443, 449, 450, 458, 458, 458, 458, 466, 467, 470, 470, 471, 476, 484, 485, 493, 493, 502, 503, 503, 504, 517, 517, 539, 547, 553, 553], "ζ = 1/2*": [21, 34, 46, 47, 57, 65, 80, 86, 102, 107, 122, 127, 142, 142, 144, 145, 152, 154, 163, 167, 167, 169, 176, 176, 185, 188, 223, 232, 234, 236, 260, 263, 288, 291, 315, 317, 363, 366, 392, 394, 398, 400, 440, 440, 443, 444, 449, 450, 457, 457, 463, 464, 466, 466, 471, 472, 474, 478, 484, 484, 492, 493, 499, 500, 503, 504, 520, 520, 542, 546, 550, 552], "ζ = 1": [29, 35, 55, 59, 65, 66, 89, 93, 99, 103, 115, 118, 142, 144, 144, 145, 156, 159, 159, 160, 165, 166, 177, 177, 185, 186, 228, 229, 230, 231, 262, 263, 287, 287, 322, 323, 364, 364, 391, 392, 397, 397, 440, 440, 444, 444, 449, 450, 455, 455, 466, 466, 469, 470, 472, 473, 474, 474, 488, 490, 494, 494, 495, 495, 503, 503, 523, 523, 544, 545, 548, 548]}, "(0, 0, ζ)": {"ζ = 0": [0, 0, 0, 30, 41, 53, 100, 107, 114, 114, 116, 122, 135, 143, 143, 144, 147, 148, 165, 169, 170, 172, 176, 176, 187, 190, 219, 233, 239, 245, 255, 262, 291, 297, 307, 308, 361, 362, 393, 395, 401, 401, 440, 441, 442, 443, 449, 450, 458, 458, 458, 458, 466, 467, 468, 470, 470, 471, 484, 485, 493, 493, 500, 503, 503, 504, 517, 517, 539, 543, 553, 553], "ζ = 1/4*": [12, 16, 20, 28, 38, 48, 101, 106, 114, 114, 117, 121, 136, 142, 144, 144, 147, 148, 166, 170, 170, 171, 176, 176, 187, 190, 221, 231, 240, 244, 256, 261, 292, 296, 307, 308, 361, 362, 394, 395, 401, 401, 440, 440, 442, 443, 449, 449, 458, 458, 458, 458, 466, 467, 468, 469, 470, 471, 484, 485, 493, 493, 501, 502, 503, 504, 517, 517, 540, 543, 553, 553], "ζ = 1/2": [21, 21, 29, 29, 37, 37, 104, 104, 114, 114, 119, 119, 139, 139, 144, 144, 148, 148, 169, 169, 170, 170, 176, 176, 188, 188, 226, 226, 242, 242, 259, 259, 294, 294, 308, 308, 362, 362, 394, 394, 401, 401, 440, 440, 443, 443, 449, 449, 458, 458, 458, 458, 466, 466, 469, 469, 470, 470, 484, 484, 493, 493, 502, 502, 503, 503, 517, 517, 541, 541, 553, 553]}}, "density_of_states": {"bin_width_cm-1": 40, "percent_of_modes": [1, 2, 5, 12, 9, 9, 5, 6, 3, 7, 4, 21, 10, 6]}, "mean_frequency_cm-1": 324, "mean_frequency_by_element_cm-1": {"Si": 353, "P": 295}, "debye_temperature_of_the_mean_frequency_K": 621, "widest_gap_cm-1": 23, "branch_groups": [{"branches": 36, "range_cm-1": [0, 338], "kinetic_energy_percent": {"P": 61, "Si": 39}}, {"branches": 2, "range_cm-1": [352, 366], "kinetic_energy_percent": {"P": 71, "Si": 29}}, {"branches": 4, "range_cm-1": [388, 403], "kinetic_energy_percent": {"P": 62, "Si": 38}}, {"branches": 26, "range_cm-1": [426, 523], "kinetic_energy_percent": {"Si": 63, "P": 37}}, {"branches": 4, "range_cm-1": [537, 553], "kinetic_energy_percent": {"Si": 83, "P": 17}}], "zero_point_energy_meV_per_atom": 60.2, "vibrational_free_energy_meV_per_atom": {"50 K": 60, "100 K": 59, "200 K": 49, "298 K": 32, "600 K": -57, "1000 K": -232}, "vibrational_entropy_J_per_K_mol_atoms": {"50 K": 1.2, "100 K": 4.7, "200 K": 13.0, "298 K": 20.2, "600 K": 35.6, "1000 K": 47.9}, "isochoric_heat_capacity_J_per_K_mol_atoms": {"50 K": 2.7, "100 K": 8.0, "200 K": 16.0, "298 K": 20.0, "600 K": 23.5, "1000 K": 24.4}, "isochoric_specific_heat_at_298_K_J_per_g_K": 0.676, "mean_on_site_force_constant_N_per_m": {"Si": 247, "P": 193}, "rms_displacement_along_one_axis_at_298_K_Å": {"Si": 0.094, "P": 0.097}, "rms_displacement_along_one_axis_at_0_K_Å": {"Si": 0.05, "P": 0.051}, "rms_displacement_by_axis_at_298_K_Å": {"Si": {"a": 0.085, "b": 0.085, "c": 0.111}, "P": {"a": 0.087, "b": 0.094, "c": 0.109}}}, "measured": ["The measured highest Raman-active phonon that isn't an LO mode is 554 cm⁻¹, by Raman scattering, on thin flakes (Xie et al., Nanoscale, 2023).", "A measured frequency includes anharmonicity, which a harmonic one leaves out, and a mode that the measurement doesn't see can lie higher.", "Measured: standard entropy 32.7 J/(mol K) (298 K)."], "ground_state": {"method": "r²SCAN+rVV10", "program": "dft", "energy_above_hull_meV_per_atom": 0, "magnetic_order": "none"}, "notes_on_the_results": {"notes": ["The optical frequencies at Γ are without the shift of the longitudinal modes, which takes none above the highest.", "The zone's boundary is listed only where a wave doubles the cell. The softest mode there has 52% of its kinetic energy on P and 48% on Si, and moves the atoms mostly along a.", "The displacements are rough, since they rest on long waves that slide layers, chains or molecules past one another."]}, "run_times": {"this_property": ["r²SCAN+rVV10 single point, 193 runs: from 10 s (24 atoms, 80 k-points) to 59 s (48 atoms, 40 k-points) on 16 vCPUs (AMD EPYC), summing to 93 min.", "r²SCAN DFPT permittivity and Born charges with their ground state (24 atoms, 40 k-points, further k-points of its own for the field's response): 90 s on 16 vCPUs (AMD EPYC).", "phonopy, phonon spectrum and thermal properties from given force constants (24 atoms): 13 s on 4 vCPUs (Intel Xeon).", "phonopy, phonon density of states from given force constants (24 atoms): 4 s on 4 vCPUs (Intel Xeon).", "phonopy, phonon dispersion from given force constants (24 atoms): 2 s on 4 vCPUs (Intel Xeon).", "Together these used 25 vCPU-hours."]}}